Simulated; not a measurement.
{"formula": "Sr3Ge2O7", "space_group": "I4/mmm", "property": "spin–orbit splittings at the band edges", "method": {"name": "r²SCAN with spin–orbit coupling", "program": "dft", "known_error": "In our tests on 11 semiconductors with no atom heavier than tellurium, r²SCAN's split-off energies were typically 5% under the measured ones (in Carrier and Wei, arXiv:cond-mat/0403409), while its gaps are usually too narrow, and its spin splittings have had only one test against measurement (Sakano et al., arXiv:1205.3005)."}, "notes": ["The bands, and so the gap, were made self-consistent with spin–orbit coupling, with no atom moved.", "The crystal has an inversion, which with time reversal keeps every level twofold, so no band's spins are split.", "Coordinates of k are in the reciprocal axes of the conventional cell.", "The remaining notes are on the crystal's structure and ground state.", "The gap in r²SCAN is typically 20 to 30% too narrow, by our tests."], "values": {"r²SCAN_gap_without_the_coupling_eV": 2.32, "r²SCAN_gap_with_the_coupling_eV": 2.32, "valence_top_at": "zone-boundary point k = (0.5, 0.5, 0)", "conduction_bottom_at": "Γ", "valence_spin_splitting_meV": 0, "valence_spin_splitting_coefficient_α_eV_Å": 0, "conduction_spin_splitting_meV": 0, "conduction_spin_splitting_coefficient_α_eV_Å": 0}, "structure": {"cell": {"a": 3.823, "c": 19.938}, "sites": [["Sr", "2a", 0, 0, 0], ["Sr", "4e", 0, 0, 0.1838], ["Ge", "4e", 0, 0, 0.404], ["O", "2b", 0, 0, 0.5], ["O", "4e", 0, 0, 0.3094], ["O", "8g", 0, 0.5, 0.0947]], "relaxed_in": "r²SCAN", "starting_structure": "a calculated one from the Open Quantum Materials Database"}, "ground_state": {"method": "r²SCAN", "program": "dft", "energy_above_hull_meV_per_atom": 76, "magnetic_order": "none"}, "notes_on_the_results": {"notes": ["Without the coupling, neither edge is a threefold level that lies clear of the other bands, so no split-off energy is given."]}, "run_times": {"this_property": ["r²SCAN+SOC single point with band energies (12 atoms, 72 k-points, with a search for the band edges over many further k-points): 8 s on 16 vCPUs (Intel Xeon)."]}}